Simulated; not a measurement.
{"material": "amorphous SiO₂/largely crystalline HfO₂ with an oxide layer of 75% P and 25% Nd", "family": "dipole layers between amorphous silica and largely crystalline hafnia", "design": {"dopant": "P", "codopant": "Nd", "share": 25}, "added_cations_1e14_per_cm2": {"Nd": 1.81, "P": 5.44}, "method": "Learned potentials made this structure. NEP89 quenched the two films, and PET-MAD relaxed them, and then, with every mass set to 25 u, melted the middle of the stack at 5000 K, held it at 3200 K for 4.5 ps, cooled it to 1400 K in 9 ps and then to 100 K, and relaxed it. r²SCAN in our DFT code at 500 eV (PAW, Γ point, dipole correction) then relaxed it for up to 12 steps, towards 0.12 eV/Å. Atoms tagged 0 stayed where the potentials put them, and those tagged 2 moved as one body. The undoped stacks' and crystalline oxides' values were calculated beforehand in our DFT code, with the same PAW files. A threshold shift is the vacuum step of a blank, which is the same stack with a layer of HfO₂, less this stack's. The learned potential is poor for open 4f shells, so it melted La in place of Nd, and only the DFT relaxation tells the two apart. There Nd is trivalent, with its 4f electrons held in the core, so their levels are left out of the gap. In trials with P alone, no chain of bonds joined the silica to the hafnia in 3 of 16 cells. The shift of such a cell is that of two separate faces with the oxide between them, and not of a bonded gate stack.", "check_against_measurements": "This method missed its check: for six elements, differences between mean shifts were 0.32 V off, where 0.25 was allowed and predicting no change gives 0.44. That supports a large change's direction, and not its size. The other quantities are unchecked. No measured shift was compared for Nd. No measured shift was compared for P.", "limits": "There is no silicon channel, gate metal or fixed charge, and the layer was put at the interface by hand. The potentials have no explicit long-range electrostatics. PET-MAD's energies favour large dipoles more than r²SCAN's do, so it probably exaggerates differences between layers. The slab's free faces can set its gap. The melt's height is fixed by an assumed volume for each oxide, which the added thickness mostly repeats.", "note": "This is one small glass. Its step scatters from glass to glass by 0.6 to 1.2 V, depending on the layer, so only the mean of many is a prediction. A state's shares are as our DFT code divides it among the atoms, and another division would give other shares.", "caution": "Some of these results are doubtful; see the notes after them.", "zero_of_the_shifts": "The blank only adds HfO₂ to HfO₂, which should shift nothing, yet its vacuum step lies 0.26 ± 0.05 V from that of the stack with no layer, for an unknown cause. So the zero of these shifts is unsure by about that much, and those from the blank were mostly more negative than the measured ones.", "threshold_shift_of_all_cells_V": {"mean": -0.706, "standard_error": 0.099, "cells": 126, "mean_from_the_stack_with_no_layer": -0.432}, "r2SCAN": {"vacuum_step_hafnia_less_silica_eV": 1.025, "slab_gap_eV": 2.867, "highest_filled_state_shares": {"O": 0.96, "Si": 0.0, "Hf": 0.04, "P": 0.0, "Nd": 0.0}, "lowest_empty_state_shares": {"O": 0.62, "Si": 0.36, "Hf": 0.0, "P": 0.01, "Nd": 0.0}, "threshold_shift_V": -2.545, "largest_force_left_eV_per_angstrom": 0.09, "dopants": {"Nd": {"effective_coordination_number": 5.52, "oxygen_bond_angstrom": 2.402, "share_of_its_oxygens_on_Si": 0.15, "share_of_its_oxygens_on_Hf": 0.62}, "P": {"effective_coordination_number": 3.92, "oxygen_bond_angstrom": 1.538, "share_of_its_oxygens_on_Si": 0.22, "share_of_its_oxygens_on_Hf": 0.43}}, "Si_O_Si_bridges": 43, "oxygens_on_one_Si": 11, "O_O_bonds": 0}, "structure_from_the_learned_potentials": {"cell_angstrom": [10.5, 10.5, 30.0], "elements": "O Si O Si O O O Si O O Si Si O O Si Si O Si O Si O O O O O O Si O O Si Si O Si O O O O O O O O O Si O Si Si Si Si O O O O O O O O Si Si O O O O Si Si O O Si O O O O Si O O Hf O Hf O O O O O O O Hf Hf O Hf O O O O O O O O O O O Hf O Hf O O O Hf Hf O Hf O Hf O O O O Hf O O O O O Hf Hf Hf O Hf O Hf O O O O O Hf Hf O Hf Hf Hf O Hf O Hf O O O O O O O O P O O O P O Nd O P O P Nd O O P O P O O", "tags": "10011010111001110001011000111001110010000001100101111000100010110011111012112111111111122212211122222221211122212221212122211111222121122221112211111111111111111111111111", "positions_angstrom": [[5.64, 0.917, 11.769], [8.084, 5.656, 6.499], [2.458, 1.23, 7.696], [8.72, 10.355, 11.358], [4.104, 6.088, 9.806], [4.621, 7.228, 5.404], [2.508, 3.141, 9.709], [8.967, 0.831, 7.084], [4.067, 7.04, 12.143], [6.738, 7.03, 12.807], [3.057, 3.426, 11.177], [7.81, 8.662, 6.701], [7.625, 8.585, 8.334], [8.52, 6.77, 10.786], [3.141, 6.304, 11.096], [6.667, 9.319, 9.445], [8.011, 5.58, 8.128], [2.859, 3.557, 5.666], [8.404, 7.239, 6.172], [8.239, 7.432, 12.31], [5.014, 1.647, 7.142], [2.306, 0.014, 19.994], [9.04, 1.486, 11.511], [6.356, 9.006, 6.069], [0.539, 3.223, 7.864], [4.599, 8.04, 7.868], [5.857, 2.396, 11.109], [9.118, 4.238, 10.269], [4.601, 7.045, 14.566], [5.016, 5.669, 5.818], [3.93, 6.607, 8.294], [7.628, 10.38, 10.187], [1.245, 7.386, 9.125], [2.571, 4.876, 11.661], [9.648, 1.973, 6.135], [4.716, 5.544, 7.396], [1.408, 0.771, 10.236], [10.43, 6.488, 8.852], [6.643, 5.344, 5.734], [5.637, 10.237, 8.658], [2.336, 6.854, 8.052], [2.965, 3.714, 7.278], [6.07, 1.26, 8.289], [7.129, 3.18, 11.69], [5.221, 7.523, 13.18], [10.417, 3.417, 6.345], [4.815, 8.59, 6.338], [1.707, 6.674, 18.215], [9.85, 0.458, 8.378], [10.037, 9.7, 10.758], [8.29, 9.102, 12.362], [2.535, 2.12, 12.021], [1.849, 7.169, 10.629], [3.967, 4.629, 5.072], [7.546, 1.38, 7.642], [0.984, 8.976, 8.943], [4.962, 9.939, 11.721], [3.644, 0.997, 6.553], [3.87, 9.921, 6.123], [9.304, 4.615, 6.114], [4.636, 3.389, 11.406], [1.226, 3.705, 5.363], [9.017, 5.766, 9.498], [8.724, 3.132, 11.472], [8.76, 9.914, 6.296], [3.258, 1.998, 5.307], [0.298, 10.281, 9.482], [5.146, 9.171, 13.113], [5.977, 2.272, 9.519], [9.438, 3.659, 12.825], [1.2, 0.251, 12.763], [2.073, 2.758, 8.23], [8.891, 3.199, 15.312], [3.256, 9.121, 23.107], [7.437, 4.08, 19.666], [8.476, 7.757, 21.423], [1.503, 8.007, 23.392], [1.586, 7.888, 21.257], [1.988, 8.489, 18.501], [0.969, 5.209, 17.675], [2.8, 6.697, 16.952], [9.412, 3.597, 18.751], [4.738, 0.118, 20.491], [1.783, 2.853, 21.27], [3.284, 8.741, 20.15], [2.659, 4.963, 20.982], [4.958, 7.932, 21.296], [10.254, 0.094, 24.495], [8.503, 4.192, 24.921], [5.002, 4.191, 24.928], [4.018, 3.788, 16.808], [8.505, 1.386, 24.87], [1.506, 9.446, 24.919], [3.51, 3.84, 19.713], [0.695, 5.079, 20.695], [0.086, 7.039, 18.716], [10.253, 9.122, 23.106], [8.502, 9.444, 24.921], [5.003, 6.634, 24.871], [3.255, 5.341, 24.497], [10.251, 1.344, 22.91], [3.256, 0.091, 24.498], [1.501, 6.635, 24.864], [5.973, 5.442, 20.104], [1.5, 1.387, 24.868], [0.747, 10.231, 18.624], [10.249, 7.02, 20.757], [9.335, 6.825, 13.41], [6.754, 0.092, 24.497], [3.256, 3.872, 23.106], [8.502, 2.756, 23.395], [8.464, 2.893, 21.214], [6.75, 3.872, 23.108], [3.255, 1.345, 22.915], [5.004, 9.442, 24.924], [10.344, 3.028, 20.457], [6.748, 6.595, 22.915], [7.322, 4.66, 17.787], [6.751, 9.123, 23.105], [0.222, 1.433, 19.469], [10.253, 6.594, 22.911], [8.502, 8.007, 23.395], [6.752, 5.34, 24.499], [3.047, 7.925, 15.423], [5.059, 2.568, 21.307], [9.5, 5.456, 17.887], [8.673, 5.75, 19.918], [6.699, 7.191, 20.643], [1.506, 4.193, 24.921], [3.255, 6.595, 22.914], [5.007, 1.385, 24.873], [7.747, 8.135, 19.052], [8.505, 6.633, 24.865], [1.649, 0.772, 15.044], [3.413, 1.803, 20.255], [10.255, 3.87, 23.106], [5.004, 8.004, 23.396], [1.505, 2.756, 23.394], [10.255, 5.341, 24.494], [0.581, 2.455, 14.317], [6.395, 1.078, 20.844], [7.804, 10.254, 20.319], [5.003, 2.754, 23.398], [6.752, 1.346, 22.913], [2.397, 9.554, 14.627], [9.327, 6.366, 15.935], [5.584, 1.908, 16.432], [0.157, 4.894, 14.441], [3.216, 1.702, 15.73], [4.226, 9.116, 16.541], [4.881, 8.298, 18.822], [2.079, 0.67, 11.656], [6.384, 9.948, 17.495], [3.354, 10.278, 11.402], [5.662, 8.856, 10.665], [4.155, 2.279, 16.832], [0.966, 7.194, 14.767], [4.872, 5.595, 17.855], [3.741, 1.668, 18.195], [9.96, 3.463, 14.304], [6.787, 2.17, 19.189], [8.57, 9.391, 19.319], [7.653, 1.564, 17.133], [6.061, 7.432, 16.904], [9.026, 10.16, 18.064], [10.196, 6.405, 14.694], [9.976, 9.108, 19.949], [5.467, 8.748, 17.401], [0.807, 0.33, 16.714], [2.816, 6.374, 19.487]]}, "structure_after_r2SCAN": {"cell_angstrom": [10.5, 10.5, 30.0], "elements": "O Si O Si O O O Si O O Si Si O O Si Si O Si O Si O O O O O O Si O O Si Si O Si O O O O O O O O O Si O Si Si Si Si O O O O O O O O Si Si O O O O Si Si O O Si O O O O Si O O Hf O Hf O O O O O O O Hf Hf O Hf O O O O O O O O O O O Hf O Hf O O O Hf Hf O Hf O Hf O O O O Hf O O O O O Hf Hf Hf O Hf O Hf O O O O O Hf Hf O Hf Hf Hf O Hf O Hf O O O O O O O O P O O O P O Nd O P O P Nd O O P O P O O", "tags": "10011010111001110001011000111001110010000001100101111000100010110011111012112111111111122212211122222221211122212221212122211111222121122221112211111111111111111111111111", "positions_angstrom": [[5.602, 0.935, 11.745], [8.084, 5.656, 6.499], [2.458, 1.23, 7.696], [8.72, 10.438, 11.338], [4.099, 6.084, 9.802], [4.621, 7.228, 5.404], [2.491, 3.155, 9.706], [8.967, 0.831, 7.084], [4.114, 7.003, 12.152], [6.792, 7.071, 12.754], [3.034, 3.429, 11.186], [7.81, 8.662, 6.701], [7.625, 8.585, 8.334], [8.502, 6.847, 10.715], [3.153, 6.302, 11.113], [6.684, 9.344, 9.455], [8.011, 5.58, 8.128], [2.859, 3.557, 5.666], [8.404, 7.239, 6.172], [8.268, 7.528, 12.244], [5.014, 1.647, 7.142], [2.434, 0.66, 19.912], [9.042, 1.566, 11.5], [6.356, 9.006, 6.069], [0.539, 3.223, 7.864], [4.599, 8.04, 7.868], [5.828, 2.413, 11.096], [9.093, 4.274, 10.217], [4.707, 7.123, 14.59], [5.016, 5.669, 5.818], [3.93, 6.607, 8.294], [7.636, 10.446, 10.149], [1.246, 7.387, 9.135], [2.55, 4.881, 11.659], [9.648, 1.973, 6.135], [4.716, 5.544, 7.396], [1.434, 0.78, 10.175], [10.43, 6.488, 8.852], [6.643, 5.344, 5.734], [5.637, 10.237, 8.658], [2.336, 6.854, 8.052], [2.965, 3.714, 7.278], [6.07, 1.26, 8.289], [7.101, 3.204, 11.65], [5.283, 7.519, 13.171], [10.417, 3.417, 6.345], [4.815, 8.59, 6.338], [1.834, 7.38, 18.12], [9.85, 0.458, 8.378], [10.016, 9.74, 10.734], [8.252, 9.2, 12.325], [2.537, 2.102, 12.007], [1.87, 7.178, 10.628], [3.967, 4.629, 5.072], [7.546, 1.38, 7.642], [0.984, 8.976, 8.943], [4.936, 9.954, 11.714], [3.644, 0.997, 6.553], [3.87, 9.921, 6.123], [9.304, 4.615, 6.114], [4.613, 3.409, 11.382], [1.226, 3.705, 5.363], [9.006, 5.801, 9.491], [8.694, 3.207, 11.446], [8.76, 9.914, 6.296], [3.258, 1.998, 5.307], [0.308, 10.288, 9.472], [5.125, 9.17, 13.094], [5.94, 2.283, 9.5], [9.359, 3.88, 12.75], [1.065, 0.29, 12.658], [2.073, 2.758, 8.23], [8.877, 3.405, 15.209], [3.39, 9.822, 22.945], [7.541, 4.734, 19.51], [8.611, 8.458, 21.258], [1.638, 8.708, 23.231], [1.71, 8.572, 21.095], [2.144, 9.167, 18.362], [1.095, 5.899, 17.603], [2.916, 7.329, 16.847], [9.523, 4.306, 18.628], [4.858, 0.801, 20.296], [1.942, 3.574, 21.119], [3.452, 9.405, 20.008], [2.798, 5.622, 20.837], [5.121, 8.628, 21.12], [10.389, 0.795, 24.334], [8.637, 4.893, 24.76], [5.136, 4.892, 24.767], [4.074, 4.407, 16.625], [8.64, 2.087, 24.709], [1.64, 10.147, 24.757], [3.646, 4.536, 19.525], [0.818, 5.766, 20.534], [0.207, 7.76, 18.584], [10.388, 9.823, 22.944], [8.637, 10.145, 24.76], [5.138, 7.336, 24.71], [3.39, 6.042, 24.336], [10.385, 2.046, 22.749], [3.39, 0.792, 24.336], [1.635, 7.337, 24.702], [6.081, 6.124, 19.91], [1.634, 2.088, 24.706], [0.896, 10.922, 18.551], [10.382, 7.712, 20.629], [9.452, 6.978, 13.232], [6.888, 0.793, 24.336], [3.391, 4.573, 22.945], [8.637, 3.457, 23.234], [8.61, 3.575, 21.045], [6.884, 4.574, 22.946], [3.39, 2.046, 22.754], [5.139, 10.144, 24.763], [10.498, 3.737, 20.303], [6.883, 7.296, 22.754], [7.363, 5.23, 17.632], [6.886, 9.824, 22.944], [0.56, 2.244, 19.22], [10.388, 7.295, 22.749], [8.637, 8.708, 23.233], [6.887, 6.042, 24.338], [3.239, 8.344, 15.241], [5.164, 3.257, 21.132], [9.638, 6.137, 17.794], [8.745, 6.462, 19.749], [6.856, 7.866, 20.46], [1.641, 4.895, 24.759], [3.39, 7.296, 22.752], [5.142, 2.087, 24.712], [7.904, 8.886, 18.892], [8.64, 7.334, 24.704], [1.745, 1.159, 14.938], [3.507, 2.479, 20.079], [10.389, 4.571, 22.944], [5.138, 8.706, 23.235], [1.64, 3.457, 23.232], [10.389, 6.043, 24.333], [0.528, 2.658, 14.111], [6.493, 1.76, 20.713], [7.924, 10.928, 20.276], [5.137, 3.456, 23.236], [6.887, 2.048, 22.752], [2.555, 9.979, 14.467], [9.487, 6.806, 15.754], [5.554, 2.466, 16.205], [0.163, 5.092, 14.374], [3.178, 2.323, 15.557], [4.465, 9.566, 16.224], [5.024, 8.957, 18.614], [2.043, 0.663, 11.632], [6.541, 10.504, 17.201], [3.318, 10.261, 11.401], [5.669, 8.881, 10.66], [4.158, 2.897, 16.64], [1.146, 7.384, 14.461], [4.961, 6.16, 17.754], [3.75, 2.295, 18.01], [9.939, 3.689, 14.206], [6.901, 2.803, 19.04], [8.7, 10.136, 19.232], [7.591, 2.136, 16.991], [6.27, 7.938, 16.806], [9.116, 11.0, 18.028], [10.346, 6.661, 14.523], [10.119, 9.842, 19.829], [5.654, 9.277, 17.194], [0.921, 0.738, 16.57], [2.971, 7.065, 19.364]]}, "notes_on_the_results": {"known_limit": "Where our DFT code holds a lanthanide's 4f shell in the core, it uses pslibrary's PAW files with an added f projector. That projector was set by agreement with VASP, so a repeat in VASP isn't wholly independent. "}, "run_times": ["melt and quench of 2 cells with the learned potential PET-MAD, 64 runs (170 atoms): 2,519 to 5,143 s each on 4 vCPUs (AMD EPYC, Intel Xeon).", "r²SCAN relaxation in our DFT code, 127 runs (170 atoms): 147 to 1,183 s each on 16 vCPUs (AMD EPYC, Intel Xeon).", "HSE06 single point in our DFT code, 4 runs (170 atoms): 701 to 963 s each on 16 vCPUs (Intel Xeon).", "r²SCAN relaxation in our DFT code (170 atoms): 905 s on 16 vCPUs (Intel Xeon)."]}